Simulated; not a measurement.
{"formula": "Pa3As4", "space_group": "I-43d", "property": "magnetic ground state among collinear orders", "method": {"name": "r²SCAN", "program": "dft", "known_error": "On compounds of Ce, Yb and the actinides in our tests, it told rightly whether a magnet has a net moment or is an antiferromagnet in 29 of 41, and gave moments to 30 of 43 that have no magnetic order."}, "notes": ["The moments are spins alone, and a site's is that within a sphere whose radius is about 0.4 of its atom's shortest bond.", "The values with spin–orbit coupling rest on a further run, with no atom moved and the spins started along c. All the others leave it out.", "The polarisation is averaged over about 0.1 eV.", "Few compounds of Pa have been made, so a missing competing phase is likelier than usual.", "A partly filled 5f shell has several states in r²SCAN, and a calculation can end in one that is up to 0.1 eV per atom above the lowest, with another gap and another ranking of the magnetic orders. In our tests, r²SCAN's volumes for metals with moments on uranium, plutonium or americium ran from 6% too small to 15% too large.", "r²SCAN can give a metal moments that are too large, or that the real one lacks, and can choose the wrong order."], "caution": "Some of these results are doubtful; see the notes after them.", "structure": {"cell": {"a": 8.6}, "sites": [["Pa", "12a", 0.375, 0, 0.25], ["As", "16c", 0.0782, 0.0782, 0.0782]], "relaxed_in": "r²SCAN", "starting_structure": "a calculated one from the Materials Project"}, "values": {"magnetic_order": "ferromagnetic", "kind_of_order_is_decided_in_this_method": true, "net_moment_μB_per_formula_unit": 2.87, "magnetisation_T": 0.21, "site_moments_μB": {"Pa": 0.73, "As": -0.05}, "spin_polarisation_at_fermi_level_percent": 87, "with_spin_orbit": {"sizes_of_spin_moments_μB": {"Pa": 0.62}, "net_spin_moment_μB_per_formula_unit": 2.49}, "without_it_on_the_same_k_points": {"sizes_of_spin_moments_μB": {"Pa": 0.74}, "net_spin_moment_μB_per_formula_unit": 2.89}, "list_of_orders": [{"order": "parallel spins", "energy_meV_per_magnetic_atom": 0}, {"order": "spins opposed in 1/3 of the Pa–Pa pairs at 4.02 Å and half at 4.81 Å (0.4 to 0.7 μB on Pa)", "energy_meV_per_magnetic_atom": 10.3}, {"order": "spins opposed in half of the Pa–Pa pairs at 4.02 Å and half at 4.81 Å (0.5 μB on Pa)", "energy_meV_per_magnetic_atom": 18.6}, {"order": "spins opposed in half of the Pa–Pa pairs at 4.02 Å and all at 4.81 Å (0.4 μB on Pa)", "energy_meV_per_magnetic_atom": 27}]}, "ground_state": {"method": "r²SCAN", "program": "dft", "energy_above_hull_meV_per_atom": 0}, "notes_on_the_results": {"notes": ["By their coarse meshes of k-points, the list's energies can be several meV off.", "The moments on protactinium are the spins alone, without the orbital moment, which opposes the spin and is usually as large or larger. The real moments on protactinium, and their order, may be quite different, and in many such metals they vanish.", "This is the lowest state found from seven collinear starts. The list's distances and energies, per Pa, are from rougher runs with fewer k-points, on the structure relaxed from parallel spins. With the two compared states relaxed and with the full k-points, the best other state lies 6.2 meV per Pa higher. The list leaves out further states, from +29 up.", "It isn't a half-metal: the minority spin has a gap of 0.59 eV, but the Fermi level lies 0.27 eV above it. DFT can miss strong correlation in the 5f bands of protactinium, so the real states at the Fermi level may be quite different.", "Spin–orbit coupling takes the ground state's density of states at the Fermi level from 1.31 to 1.59 per eV per atom. So large a change may come from a sharp peak, and is then unreliable."]}}